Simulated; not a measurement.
{"formula": "Ba2Zn2Sb2O", "space_group": "P6_3/mmc", "property": "Seebeck coefficient against doping and temperature", "of": {"carriers": "electrons"}, "method": {"name": "Boltzmann equation at a constant relaxation time, on r²SCAN's bands with spin–orbit coupling and without rVV10", "program": "The DFT code and BoltzTraP2 26.3.1", "known_error": "In our tests on 18 doped crystals with gaps under 1 eV in r²SCAN, it missed 76 measured coefficients by 24 μV/K in the median, and nine in ten by under 100. Our checks add no k-points between the lines that a note describes, so a value can occasionally be off by several times what they show, above all where many bands cross near an edge, as in a supercell."}, "notes": ["Each mass is that of one parabolic band with as many electrons and the same conductivity or Seebeck coefficient. Those are of the electrons alone, and count the undoped crystal's own among them.", "The values without an axis are for grains of all orientations side by side.", "While one sign of carrier conducts, the coefficient depends on how the relaxation time changes with energy, and not on its length. The second set of values has scattering in proportion to the density of states, which in doped crystals missed measurements by more, nearly always falling short, and sometimes had the wrong sign.", "The highest power factor is sought among the dopings of 10¹⁷ to 10²¹ per cm³ that give the coefficient the carriers' own sign, and leave the Fermi level within 0.5 eV of the gap.", "Doping only moves the Fermi level in the static crystal's bands, which is crude at 10²¹ per cm³. Phonon drag and polarons are left out, and whether the crystal can be so doped or so heated isn't calculated.", "The remaining notes are on the crystal's structure and ground state.", "The gap of an oxide of Zn, Cd, In or tetravalent Sn in r²SCAN+rVV10 is often half the real one.", "With spin–orbit coupling a gap in r²SCAN+rVV10 is usually too narrow, so it needn't be nearer the real one than the gap without."], "caution": "Some of these results are doubtful; see the notes after them.", "structure": {"cell": {"a": 4.578, "c": 20.086}, "sites": [["Ba", "2a", 0, 0, 0], ["Ba", "2b", 0, 0, 0.25], ["Zn", "4f", "1/3", "2/3", 0.1493], ["Sb", "4f", "1/3", "2/3", 0.6134], ["O", "2c", "1/3", "2/3", 0.25]], "relaxed_in": "r²SCAN+rVV10", "starting_structure": "a calculated one from the Open Quantum Materials Database"}, "values": {"net_doping_per_cm3": [1e+18, 1e+19, 1e+20, 1e+21], "seebeck_coefficient_microvolt_per_K": {"300 K": [-478, -283, -113, -31], "600 K": [-567, -374, -188, -60], "900 K": [-335, -423, -239, -86]}, "seebeck_coefficient_with_scattering_by_density_of_states_microvolt_per_K": {"300 K": [-432, -238, -77, -12], "600 K": [-495, -321, -137, -29], "900 K": [59, -339, -181, -47]}, "seebeck_coefficient_by_axis_microvolt_per_K": {"a": {"300 K": [-478, -283, -113, -34], "600 K": [-568, -375, -190, -64], "900 K": [-340, -426, -242, -90]}, "c": {"300 K": [-479, -284, null, -3], "600 K": [null, null, null, null], "900 K": [null, null, null, null]}}, "conductivity_over_relaxation_time_1e18_per_ohm_m_s": {"300 K": [0.099, 0.98, 9.4, 75], "600 K": [0.093, 0.92, 8.9, 73], "900 K": [0.17, 0.87, 8.4, 70]}, "conductivity_over_relaxation_time_by_axis_1e18_per_ohm_m_s": {"a": {"300 K": [0.13, 1.3, 12, 100], "600 K": [0.12, 1.2, 12, 100], "900 K": [0.22, 1.2, 11, 97]}, "c": {"300 K": [0.037, 0.37, null, 20], "600 K": [null, null, null, null], "900 K": [null, null, null, null]}}, "undoped_seebeck_coefficient_microvolt_per_K": {"300 K": 152, "600 K": -66, "900 K": -108}, "undoped_seebeck_coefficient_with_scattering_by_density_of_states_microvolt_per_K": {"300 K": 945, "600 K": 408, "900 K": 225}, "undoped_seebeck_coefficient_by_axis_microvolt_per_K": {"a": {"300 K": 186, "600 K": -61, "900 K": -115}, "c": {"300 K": null, "600 K": null, "900 K": null}}, "undoped_conductivity_over_relaxation_time_1e18_per_ohm_m_s": {"300 K": 6.7e-06, "600 K": 0.0093, "900 K": 0.14}, "undoped_conductivity_over_relaxation_time_by_axis_1e18_per_ohm_m_s": {"a": {"300 K": 9.2e-06, "600 K": 0.012, "900 K": 0.18}, "c": {"300 K": null, "600 K": null, "900 K": null}}, "undoped_carriers_of_each_sign_per_cm3": {"300 K": 27000000000000.0, "600 K": 5e+16, "900 K": 8.8e+17}, "fermi_level_above_the_conduction_band_bottom_eV": {"300 K": [-0.08, -0.02, 0.08, 0.34], "600 K": [-0.21, -0.09, 0.05, 0.33], "900 K": [-0.34, -0.19, 0.0, 0.32]}, "conductivity_mass_in_electron_masses": {"300 K": [0.29, 0.29, 0.3, 0.37], "600 K": [0.3, 0.31, 0.32, 0.39], "900 K": [0.33, 0.33, 0.33, 0.4]}, "seebeck_mass_in_electron_masses": {"300 K": [0.89, 0.89, 0.9, 1.0], "600 K": [0.92, 0.92, 0.93, 1.0], "900 K": [0.95, 0.95, 0.96, 1.0]}, "highest_power_factor_over_relaxation_time_1e10_W_per_m_K2_s": {"300 K": 12, "600 K": 35, "900 K": 61}, "doping_at_that_power_factor_per_cm3": {"300 K": 7e+19, "600 K": 3e+20, "900 K": 4e+20}, "seebeck_coefficient_at_that_power_factor_microvolt_per_K": {"300 K": -134, "600 K": -125, "900 K": -140}, "gap_of_these_bands_eV": 0.65}, "ground_state": {"method": "r²SCAN+rVV10", "program": "dft", "energy_above_hull_meV_per_atom": 0, "magnetic_order": "none"}, "notes_on_the_results": {"notes": ["The undoped crystal's own electrons and holes change the coefficient by 10 μV/K or more up to 10¹⁸ per cm³ at 900 K, and the second set's often at heavier doping and lower temperature too. Those values hang on the gap, and on giving electrons and holes the same relaxation time. r²SCAN usually makes a gap too narrow. HSE06 gives these bands a gap of 0.85 eV.", "The bands have a gap of 0.65 eV, against a gap of 0.84 eV without spin–orbit coupling.", "The sums count the calculated bands' states within 1.2 eV of the band edges, with BoltzTraP2's limit on the Fermi function's argument (fd._FD_XMAX) set to 60. For the second set, our script finds the mean squared velocity at each energy in bins of 0.005 meV, on up to eight randomly shifted k-meshes.", "BoltzTraP2 interpolated the bands from 204 k-points that symmetry leaves distinct, and misses further points near the edges by about 2 meV. The crystal's lattice planes lie up to 20.1 Å apart, so each k-point near a band edge was put on a line of 16 across the zone, at right angles to those planes. As a check, the sums were repeated with lines of half as many, and with a Fourier series that is smoother from one line to the next, each time with other random shifts. That changes the given tables of Seebeck coefficients and conductivities by 5% or less, with a coefficient's size taken as at least 86 μV/K and at most 500. Any that it changes by over 5%, or doesn't give, is null, as is an axis's coefficient wherever its conductivity is. So is any mass or power factor that rests on one, or itself changes by over 10%, or whose best doping isn't settled.", "The undoped values hang on the gap, and the coefficient above all on the assumption that electrons and holes have the same relaxation time. At 600 and 900 K the two sets disagree even in its sign, so the bands alone don't settle it. At 300 and 600 K they hold only for a perfect crystal, since a real one's defects can outnumber so few carriers."]}, "run_times": {"this_property": ["r²SCAN single point, 2 runs (14 atoms): 13 s (50 k-points) and 23 s (128 k-points) on 4 vCPUs (AMD EPYC).", "r²SCAN single point with band energies (14 atoms, 98 k-points, bands at 52 k-points): 10 s on 16 vCPUs (AMD EPYC).", "r²SCAN single point with band energies (14 atoms, 98 k-points, bands at 8 k-points): 19 s on 4 vCPUs (AMD EPYC).", "r²SCAN+SOC single point with band energies, 3 runs (14 atoms, 98 k-points): from 33 s (bands at 20 k-points) to 74 s (bands at 50 k-points) on 16 vCPUs (Intel Xeon), summing to 2.6 min.", "r²SCAN+SOC single point with band energies (14 atoms, 98 k-points, bands at 119 k-points): 99 s on 16 vCPUs (Intel Xeon).", "BoltzTraP2, band interpolation and Boltzmann transport, 3 runs (14 atoms, 15 bands): from 11 s (116 irreducible k-points) to 27 s (204 irreducible k-points) on 4 vCPUs (AMD EPYC), summing to 63 s.", "Together these used 78 vCPU-minutes."]}}